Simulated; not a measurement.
{"formula": "CuMgVO4", "space_group": "Cmcm", "property": "point defect", "of": {"defect": "Zn on Cu's site"}, "method": {"name": "HSE06 supercell at one k-point, with the atoms held where r²SCAN left them after a search in PBEsol, and corrected for its size", "program": "VASP 6.6.1, with our DFT code for the band gap and the permittivities, and pydefect 0.10.1 for the correction"}, "notes": ["Charges from +1 to −1 were calculated, in a supercell of 84 atoms whose images lie 9.6 Å apart. There, at one mean-value k-point, away from Γ, VASP relaxed eleven defect structures with PBEsol, and then, with r²SCAN, the best at each charge that the defect held. A relaxation stops, often at its first step in the second functional, once it is predicted to gain under 4 meV more in the first or 8 meV in the second, and that gain is counted. One that runs out of steps may have up to 50 meV left. The size correction (after Kumagai and Oba) uses a static permittivity of 9.6 to 16.5 by axis.", "Only the nearest neighbours are listed, so longer bonds may be left out.", "In such a compound of V, HSE06's gap may be too wide as well as too narrow, and the levels' depths err with it.", "The remaining notes are on the crystal's structure and ground state.", "r²SCAN binds monovalent Cu in oxides too weakly against divalent Cu and the metal, by about 0.1 eV for each Cu atom in our test against measurement. So it makes Cu₂O unstable against CuO and Cu, though the real one is stable.", "r²SCAN puts Cu's and Ag's filled d levels too high, so such a compound's gap is typically 0.8 to 1.5 eV too narrow, and can close."], "caution": "Some of these results are doubtful; see the notes after them.", "structure": {"cell": {"a": 5.7, "b": 8.624, "c": 6.246}, "sites": [["Cu", "4c", 0, 0.3362, 0.25], ["Mg", "4a", 0, 0, 0], ["V", "4c", 0, 0.6436, 0.25], ["O", "8f", 0, 0.2412, 0.5299], ["O", "8g", 0.2479, 0.0231, 0.25]], "relaxed_in": "r²SCAN", "starting_structure": "a calculated one from the Materials Project"}, "values": {"host_band_gap_eV": 2.64, "stable_charges": [1, 0], "further_charges_may_be_stable": true, "transition_levels": [{"charges": "+1/0", "above_valence_band_eV": 1.19, "below_conduction_band_eV": 1.45}]}, "ground_state": {"method": "r²SCAN", "program": "our DFT code", "energy_above_hull_meV_per_atom": 19, "magnetic_order": "none"}, "notes_on_the_results": {"notes": ["VASP then ran HSE06 on two of the defect's structures and on the perfect cell, with the atoms held. Those are the states that were stable in r²SCAN or might become so, and the hybrid hasn't tested any other charge. The valence-band top is the perfect cell's highest level, moved by r²SCAN's step from its k-point to the true top, and the gap of 2.6 eV is HSE06's by our DFT code.", "As the Fermi level rises through the gap, the defect's charge goes from +1 to 0. (+1/0) lies 1.19 eV above the valence-band top and 1.45 eV below the conduction-band bottom. No negative state was found to be stable in the gap.", "Counting from the valence-band top, the study from r²SCAN's energies, in the same gap, has (+1/0) at 1.63 eV.", "At a charge of +1, it has 4 O at 1.90 to 2.12 Å, where Cu had 4 O at 1.93 to 2.16 Å. At a charge of 0, with one unpaired electron and 86% of the atoms' spin on one V, it has 4 O at 1.93 to 2.00 Å, where Cu had 4 O at 1.93 to 2.16 Å.", "At a charge of −1 the extra electrons spread widely from each of the search's usual starting structures that settled in PBEsol, whose conduction band lies too low. A DX centre isn't ruled out."], "on_the_method": {"known_error": "Twenty donors' levels were 0.13 eV from measured ones on average, but the eight deeper than 0.1 eV were 0.3 off and the worst 1.2."}}, "run_times": {"this_property": ["Our DFT code, r²SCAN single point (14 atoms, 60 k-points): 9 s on 4 vCPUs (AMD EPYC).", "Our DFT code, HSE06 single point with band energies (14 atoms, 180 k-points, bands at 3 k-points): 1.7 min on 16 vCPUs (AMD EPYC).", "Our DFT code, r²SCAN single point with band energies (14 atoms, 180 k-points, bands at 4 k-points): 14 s on 4 vCPUs (AMD EPYC).", "Our DFT code, r²SCAN DFPT Γ-point phonons, permittivity and Born charges with their ground state (14 atoms, 128 k-points, further k-points of its own for the field's response): 36 s on 16 vCPUs (AMD EPYC).", "pydefect, finite-size charge corrections, 12 runs: 2 s each on 4 vCPUs (AMD EPYC), summing to 24 s.", "Its runs, timed or not, include those on the perfect crystal, and the semilocal search for the defect's structures."]}}